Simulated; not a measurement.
{"formula": "TlTbTe2", "space_group": "R-3m", "property": "infrared spectrum", "method": {"name": "r²SCAN+rVV10, from the harmonic vibrations at Γ and the Born charges, with the response to a field in r²SCAN", "program": "our DFT code", "known_error": "In our tests of r²SCAN on 200 measured infrared and Raman lines of 41 crystals, half of the frequencies were within 1.6% and nine in ten within 7%, soft ones worst, but no intensity was compared with a measurement; none of those tests used our PAW files with 4f in the core."}, "notes": ["By symmetry, the optical modes are A1g + Eg, seen in Raman spectra alone; and 2A2u + 2Eu, seen in infrared spectra alone.", "Only a few kinds of bond are examined in naming a mode's motion, so it may also stretch others.", "The lines are at their harmonic, transverse frequencies. Stability away from Γ wasn't calculated. Intensities are areas, averaged over directions and for a mole of the formula as it's written. A relative one has the largest as 100, and is null where symmetry forbids the line. Brackets give the direction of the field that is absorbed. Only the main shares of the kinetic energy are given.", "The values leave out spin–orbit coupling.", "The remaining notes are on the crystal's structure and ground state.", "Tb is calculated as trivalent, with its 4f electrons held in the core, so their moment and levels are left out. Its PAW file is pslibrary's, regenerated with an added f projector that was set by agreement with VASP.", "Without spin–orbit coupling, a narrow gap in r²SCAN+rVV10 of a compound of Sb, Te, Hg or Tl can be too wide as well as too narrow.", "With spin–orbit coupling a gap in r²SCAN+rVV10 is usually too narrow, so it needn't be nearer the real one than the gap without.", "The ground state's values with spin–orbit coupling are our DFT code's without it, plus the changes that VASP finds in r²SCAN, since our DFT code can't add it with our PAW files that hold 4f electrons in the core."], "caution": "The crystal's structure or ground state is in some doubt; see the notes after the results.", "values": {"infrared_active_lines": 4, "strongest_line_cm-1": 106, "its_intensity_km_per_mol": 522, "total_intensity_km_per_mol": 771, "highest_polar_longitudinal_frequency_cm-1": 161, "lines": [{"frequency_cm-1": 44, "symmetry": "Eu (⊥ c)", "relative_intensity": 4, "raman_active": false, "kinetic_energy": "Tl 66%, Tb 18%, Te 16%"}, {"frequency_cm-1": 63, "symmetry": "A2u (∥ c)", "relative_intensity": 22, "raman_active": false, "kinetic_energy": "Tl 65%, Te 31%"}, {"frequency_cm-1": 97, "symmetry": "Eg", "relative_intensity": null, "raman_active": true, "kinetic_energy": "Te 100%"}, {"frequency_cm-1": 106, "symmetry": "Eu (⊥ c)", "relative_intensity": 100, "raman_active": false, "kinetic_energy": "Tb 56%, Te 43%", "motion": "stretches Tb–Te"}, {"frequency_cm-1": 120, "symmetry": "A1g", "relative_intensity": null, "raman_active": true, "kinetic_energy": "Te 100%"}, {"frequency_cm-1": 143, "symmetry": "A2u (∥ c)", "relative_intensity": 22, "raman_active": false, "kinetic_energy": "Tb 70%, Te 28%", "motion": "stretches Tb–Te"}]}, "structure": {"cell": {"a": 4.416, "c": 24.267}, "sites": [["Tl", "3a", 0, 0, 0], ["Tb", "3b", 0, 0, 0.5], ["Te", "6c", 0, 0, 0.2388]], "relaxed_in": "r²SCAN+rVV10", "starting_structure": "a calculated one from the Materials Project"}, "ground_state": {"method": "r²SCAN+rVV10", "program": "our DFT code", "energy_above_hull_meV_per_atom": 0, "magnetic_order_without_4f_moments": "none"}, "notes_on_the_results": {"notes": ["The Born charges, as means over directions and each element's atoms, are 2.26 for Tl, 3.77 for Tb and −3.02 for Te. A line's dipole needn't follow from the mean Born charges, since their principal values run from 1.77 to 3.25 for Tl and from 2.67 to 4.33 for Tb.", "The remaining notes are on the crystal's structure and ground state.", "The ground state's band edges weren't searched for again with spin–orbit coupling, so its gap with that may be too wide."]}, "run_times": {"this_property": ["Our DFT code, r²SCAN+rVV10 finite-difference Γ-point phonons with their ground state (4 atoms, 108 k-points): 54 s on 16 vCPUs (AMD EPYC).", "Our DFT code, r²SCAN DFPT permittivity and Born charges with their ground state (4 atoms, 108 k-points, 864-point k-mesh for the field's response in a reduced basis, 1,176-point k-mesh for the sum of the electric susceptibility): 2.3 min on 4 vCPUs (AMD EPYC).", "Together these used 24 vCPU-minutes."]}}